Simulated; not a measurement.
{"formula": "Mg3MoN4", "space_group": "Pmn2_1", "property": "pair of antisites", "of": {"defect": "Mg and Mo on each other's sites", "charge": 0}, "method": {"name": "r²SCAN supercell, relaxed in a fixed cell", "program": "dft", "known_error": "It wasn't checked against measurement; in our tests larger cells changed it by up to 0.52 eV, and may change it by more where the two atoms aren't neighbours or leave their sites."}, "notes": ["Two nearby atoms of unlike elements, from among Mg and Mo, were exchanged in a supercell of 64 atoms that repeats every 10.3 Å, and all atoms were relaxed in the fixed cell.", "Only the neutral defect was calculated, though in a crystal with a gap a charged one may cost less.", "An element's sites are numbered in the order in which the structure lists them.", "The remaining notes are on the crystal's structure and ground state.", "The gap in r²SCAN is typically 20 to 30% too narrow, by our tests."], "caution": "The crystal's structure or ground state is in some doubt; see the notes after the results.", "values": {"energy_to_exchange_two_nearby_atoms_eV": 3.93}, "structure": {"cell": {"a": 6.726, "b": 5.816, "c": 5.229}, "sites": [["Mg", "2a", 0, 0.1612, 0], ["Mg", "4b", 0.2476, 0.3309, 0.4993], ["Mo", "2a", 0, 0.8293, 0.4906], ["N", "2a", 0, 0.1351, 0.5969], ["N", "2a", 0, 0.8266, 0.1381], ["N", "4b", 0.2305, 0.6774, 0.5976]], "relaxed_in": "r²SCAN", "starting_structure": "a calculated one from the Materials Project"}, "ground_state": {"method": "r²SCAN", "program": "dft", "energy_above_hull_meV_per_atom": 0, "magnetic_order": "none"}, "notes_on_the_results": {"notes": ["The cheapest pair is Mg2–Mo (3.29 Å), whose exchange takes 3.93 eV.", "The mean distance to the atoms that were nearest to each site goes from 2.08 to 1.88 Å with Mo on Mg2's site (4 N, which end at 1.75 to 1.96 Å) and from 1.86 to 2.11 Å with Mg on Mo's site (4 N, which end at 2.00 to 2.31 Å). The distances that shorten by 0.4 Å or more, to under 3.6 Å, are 1 Mo–N from 3.39 to 1.93 Å, 1 Mg–Mo from 3.29 to 2.75 Å, 4 Mg–Mg from 3.26 to 2.83 Å, 2 Mg–N from 3.13 to 2.23 Å, 1 Mg–N from 3.39 to 2.79 Å and 2 N–N from 3.34 to 2.87 Å. In all, 2 Mg and 1 Mo move by 0.6 to 1.1 Å.", "The crystal's gap in r²SCAN is 3.45 eV, and the swap leaves 8.0 electrons in it, about 0.5 eV above the valence band (from 0.3 to 0.7 eV in this cell), and 6.0 empty states in it, about 2.9 eV above the valence band. Further filled levels lie up to about 0.2 eV above the valence band.", "A learned potential (PET-OMat) gave DFT its first guesses, and found no other low minimum by pushing the atoms around this pair, leaving aside any in which it goes back. Also relaxed: Mg1–Mo (3.29 Å), 0.06 eV higher; Mg2–Mo (3.22 Å), 0.57 eV higher. Further pairs were relaxed only with that potential, which puts Mg1–Mo (3.21 Å), Mg2–Mo (3.36 Å), Mg2–Mo (3.34 Å) and Mg1–Mo (3.36 Å) higher, though it can misrank them.", "The remaining notes are on the crystal's structure and ground state.", "Learned potentials relaxed some other structures of this formula and put them higher, and DFT didn't calculate them, so one may still be lower."]}, "run_times": {"this_property": ["The learned potential PET-OMat, relaxations of a supercell with an antisite pair (64 atoms, 7 defect positions): 60 s on 16 vCPUs (AMD EPYC).", "r²SCAN relaxation in a fixed cell, 2 runs (64 atoms, 2×2×2 k-mesh, 5 steps): 49 to 64 s each on 4 vCPUs.", "r²SCAN relaxation in a fixed cell (64 atoms, 2×2×2 k-mesh, 6 steps): 4 s on one H100 GPU.", "r²SCAN relaxation in a fixed cell (64 atoms, 2×2×2 k-mesh, 5 steps): 14 s on 16 vCPUs (AMD EPYC).", "r²SCAN single point, 10 runs: from 4 s (16 atoms, 32 k-points) to 1.9 min (64 atoms, 3×3×3 k-mesh) on 4 vCPUs, summing to 9.8 min.", "Together these used 66 vCPU-minutes and 4 s of an H100.", "Its runs, timed or not, include those on the perfect crystal."]}}